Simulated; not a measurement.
{"formula": "C11H19ClNNbOSi", "space_group": "P-1", "property": "effective masses", "method": {"name": "r²SCAN+rVV10 without spin–orbit coupling or phonons, as the bare bands' conductivity masses, averaged over each edge's carriers at 300 K", "program": "The DFT code and BoltzTraP2 26.3.1"}, "notes": ["A carrier's mass is the harmonic mean over directions.", "The distance to the next band is the least at one k-point, among the states within 0.1 eV of the edge.", "A density-of-states mass gives the effective density of states at 300 K, and can lie under the conductivity mass where a band isn't parabolic.", "Values are capped at 50 mₑ. A heavier mass is only rough, and the interpolation's noise can make it far too light.", "Coordinates of k are in the reciprocal axes of the conventional cell.", "The remaining notes are on the crystal's structure and ground state.", "In a crystal of molecules, the gap in r²SCAN+rVV10 was typically 35 to 45% narrower than by G₀W₀ in our tests."], "structure": {"cell": {"a": 7.224, "b": 8.712, "c": 11.519, "alpha": 77.77, "beta": 80.74, "gamma": 82.35}, "sites": [["N", "2i", 0.1602, 0.2509, 0.2121], ["H", "2i", 0.0263, 0.9804, 0.6029], ["H", "2i", 0.06, 0.1349, 0.039], ["H", "2i", 0.0719, -0.0157, 0.168], ["H", "2i", 0.1039, 0.6091, 0.0248], ["H", "2i", 0.189, 0.2741, 0.8326], ["H", "2i", 0.2282, 0.9778, 0.6702], ["H", "2i", 0.2415, 0.9765, 0.0397], ["H", "2i", 0.2508, 0.9834, 0.5147], ["H", "2i", 0.285, 0.5982, 0.3682], ["H", "2i", 0.3133, 0.3401, 0.9878], ["H", "2i", 0.3221, 0.9611, 0.2959], ["H", "2i", 0.3711, 0.4407, 0.546], ["H", "2i", 0.3979, 0.5317, 0.1502], ["H", "2i", 0.4492, 0.2538, 0.6257], ["H", "2i", 0.4681, 0.2874, 0.4675], ["H", "2i", 0.5023, 0.3043, 0.0743], ["H", "2i", 0.4823, 0.174, 0.9798], ["H", "2i", 0.4881, 0.1028, 0.266], ["H", "2i", 0.5069, 0.9597, 0.1744], ["Nb", "2i", 0.0291, 0.4022, 0.2794], ["Si", "2i", 0.1411, 0.2465, 0.5648], ["C", "2i", 0.0076, 0.6866, 0.3036], ["C", "2i", 0.0491, 0.3127, 0.809], ["C", "2i", 0.1042, 0.6243, 0.1156], ["C", "2i", 0.1558, 0.0556, 0.0941], ["C", "2i", 0.1623, 0.0275, 0.5895], ["C", "2i", 0.1996, 0.62, 0.2963], ["C", "2i", 0.2595, 0.5834, 0.1812], ["C", "2i", 0.2815, 0.1489, 0.1427], ["C", "2i", 0.3791, 0.3141, 0.5486], ["C", "2i", 0.402, 0.2482, 0.0398], ["C", "2i", 0.4079, 0.0359, 0.2251], ["O", "2i", 0.0338, 0.3292, 0.4481], ["Cl", "2i", 0.2816, 0.6175, 0.7587]], "relaxed_in": "r²SCAN+rVV10", "starting_structure": "a measured one from the Crystallography Open Database"}, "values": {"electron_mass_mₑ": 22, "electron_masses_by_direction_mₑ": {"along a": 7.7, "at 13° from b": "over 50", "at 11° from the normal to the ab plane": "over 50"}, "electron_density_of_states_mass_mₑ": 14, "effective_density_of_conduction_states_at_300_K_per_cm3": 1.3e+21, "conduction_bottom_at": "zone-boundary point k = (0, 0.5, 0.5)", "distance_to_the_next_conduction_band_eV": 0.0, "hole_mass_mₑ": 8.3, "hole_masses_by_direction_mₑ": {"at 2° from b": 3.5, "at 6° from [10−1]": 14, "at 25° from [101]": "over 50"}, "hole_density_of_states_mass_mₑ": 8.4, "effective_density_of_valence_states_at_300_K_per_cm3": 6.1e+20, "valence_top_at": "near k = (0.08, 0.52, 0.14)", "distance_to_the_next_valence_band_eV": 0.05}, "ground_state": {"method": "r²SCAN+rVV10", "program": "dft", "energy_above_hull_meV_per_atom": 133, "magnetic_order": "none"}, "notes_on_the_results": {"notes": ["The conduction band comes within 0.02 eV of its bottom at a point near k = (0.08, 0.52, 0.14) too.", "Electrons, whose edge lies at the zone-boundary point k = (0, 0.5, 0.5): 7.70 mₑ along a, 170 at 13° from b and 370 at 11° from the normal to the ab plane, with a harmonic mean of 21.7. Their band comes within 0.02 eV of that edge at a point near k = (0.08, 0.52, 0.14), where the gap counts as direct. Their density-of-states mass, with all bands and valleys, is 14.0 mₑ. At the edge's own wavevector, the next band lies 0.03 eV higher. Among the states within 0.1 eV of the edge, that vertical distance falls to zero.", "Holes, whose edge lies at a point near k = (0.08, 0.52, 0.14): 3.47 mₑ at 2° from b, 14.0 at 6° from [10−1] and 360 at 25° from [101], with a harmonic mean of 8.28. Their density-of-states mass, with all bands and valleys, is 8.40 mₑ. At the edge's own wavevector, the next band lies 0.14 eV lower. Among the states within 0.1 eV of the edge, that vertical distance falls to about 0.05 eV.", "The remaining notes are on the crystal's structure and ground state.", "Its volume ends 7% smaller than in the measured structure from which it began. The calculation leaves out thermal and zero-point expansion."], "on_the_method": {"known_error": "We have no test on crystals of molecules or on bands as narrow as its electrons' and holes', whose masses depend strongly on the functional, and whose real carriers often hop as small polarons."}}, "run_times": {"this_property": ["r²SCAN+rVV10 single point with band energies, 5 runs (70 atoms, 18 k-points): from 8 s (bands at 1 k-point) to 52 s (bands at 320 k-points) on 16 vCPUs (AMD EPYC), summing to 2.6 min.", "BoltzTraP2, band interpolation and Boltzmann transport (70 atoms, 6 bands, 301 irreducible k-points): 8 s on 4 vCPUs (AMD EPYC).", "Together these used 42 vCPU-minutes."]}}